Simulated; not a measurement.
{"formula": "KTlSiF6", "space_group": "P312", "property": "electric field gradients and quadrupole couplings", "method": {"name": "r²SCAN", "program": "dft", "known_error": "In our tests on 74 crystals, 83 quadrupole couplings of various elements lay typically 10% from the measured ones, and within 25% four times in five, though small ones can be far off."}, "notes": ["The gradients are for atoms at rest. Vzz is the tensor's principal value of largest size. A coupling is the size of eQVzz/h, for the isotope's tabulated quadrupole moment Q (Stone, IAEA, INDC(NDS)-0833, 2021).", "Spin–orbit coupling is left out, which can move the gradients at and beside Tl. In our tests it moved some heavy elements' by next to nothing, and Bi's in Bi₂Se₃ by over half.", "We haven't compared a gradient at Tl with measurement, so the known error doesn't cover it.", "The remaining notes are on the crystal's structure and ground state.", "Without spin–orbit coupling, the gap in r²SCAN of a halide of Tl or Pb is typically about 10% too narrow.", "With spin–orbit coupling a gap in r²SCAN is usually too narrow, so it needn't be nearer the real one than the gap without."], "structure": {"cell": {"a": 6.036, "c": 5.075}, "sites": [["K", "1a", 0, 0, 0], ["Tl", "1d", "1/3", "2/3", 0.5], ["Si", "1e", "2/3", "1/3", 0], ["F", "6l", 0.4367, 0.102, 0.8075]], "relaxed_in": "r²SCAN", "starting_structure": "a calculated one from the Alexandria database"}, "values": {"sites": {"K": {"Vzz_1e21_V_per_m2": 3.48, "asymmetry": 0.0, "Vzz_axis": "along c", "isotope": "39K", "quadrupole_coupling_size_MHz": 5.07, "highest_NQR_line_MHz": 2.53}, "Tl": {"Vzz_1e21_V_per_m2": 0.78, "asymmetry": 0.0}, "Si": {"Vzz_1e21_V_per_m2": 0.113, "asymmetry": 0.0}, "F": {"Vzz_1e21_V_per_m2": 12.1, "asymmetry": 0.12}}}, "ground_state": {"method": "r²SCAN", "program": "dft", "energy_above_hull_meV_per_atom": 66, "magnetic_order": "none"}, "run_times": {"this_property": ["r²SCAN single point with electric field gradients (9 atoms, 288 k-points): 13 s on 4 vCPUs (Intel Xeon)."]}}